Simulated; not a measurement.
{"formula": "InSbS", "space_group": "C2/m", "property": "shifts of the vibrations at Γ with pressure", "method": {"name": "harmonic modes at Γ, from force constants by displacements in r²SCAN+rVV10, in cells with 2% less and more volume, with the shape and atoms relaxed", "program": "The DFT code, with our own scripts for the modes and their slopes", "known_error": "In our tests on 14 insulators without moments, half of 62 measured slopes, all under 10 cm⁻¹ per GPa, were met within 0.4, and nine in ten within 1.1."}, "notes": ["A Grüneisen parameter is −d ln ν/d ln V, and a slope is that times the frequency over the bulk modulus, both at zero pressure and 0 K.", "Under 50 cm⁻¹ neither a Grüneisen parameter nor a slope counts as a value, since a small error in the forces can change them much.", "In our tests, two codes' Grüneisen parameters differed by up to 0.15 for lines above 170 cm⁻¹, and mostly by up to 0.4 for those from 90 to 150, and none under 90 was compared. For a line near 90 cm⁻¹ that pressure softens fast, they were −5.9 and −4.4.", "Polar modes are taken at their transverse frequencies.", "The cell's angles change too, so the axes' changes needn't add up to the volume's.", "The values leave out spin–orbit coupling.", "The remaining notes are on the crystal's structure and ground state.", "Without spin–orbit coupling, a narrow gap in r²SCAN+rVV10 of a compound of Sb, Te, Hg or Tl can be too wide as well as too narrow."], "caution": "The crystal's structure or ground state is in some doubt; see the notes after the results.", "values": {"highest_mode_slope_cm-1_per_GPa": 2.7, "highest_mode_gruneisen_parameter": 0.17, "least_gruneisen_parameter_of_modes_from_50_cm-1": -0.2, "modes": [{"frequency_cm-1": 49, "symmetry": "Au", "allowed_in": "infrared", "gruneisen_parameter": null, "slope_cm-1_per_GPa": null, "kinetic_energy_and_motion": "Sb 55%, In 38%"}, {"frequency_cm-1": 51, "symmetry": "Bu", "allowed_in": "infrared", "gruneisen_parameter": 1.0, "slope_cm-1_per_GPa": 2.8, "kinetic_energy_and_motion": "Sb 55%, In 36%"}, {"frequency_cm-1": 75, "symmetry": "Ag", "allowed_in": "Raman", "gruneisen_parameter": 0.4, "slope_cm-1_per_GPa": 1.6, "kinetic_energy_and_motion": "In 85%"}, {"frequency_cm-1": 81, "symmetry": "Bg", "allowed_in": "Raman", "gruneisen_parameter": -0.2, "slope_cm-1_per_GPa": -1.0, "kinetic_energy_and_motion": "In 89%"}, {"frequency_cm-1": 97, "symmetry": "Ag", "allowed_in": "Raman", "gruneisen_parameter": 0.1, "slope_cm-1_per_GPa": 0.7, "kinetic_energy_and_motion": "Sb 54%, In 42%"}, {"frequency_cm-1": 155, "symmetry": "Bg", "allowed_in": "Raman", "gruneisen_parameter": 0.0, "slope_cm-1_per_GPa": -0.2, "kinetic_energy_and_motion": "Sb 100%"}, {"frequency_cm-1": 160, "symmetry": "Bu", "allowed_in": "infrared", "gruneisen_parameter": 0.6, "slope_cm-1_per_GPa": 5.4, "kinetic_energy_and_motion": "Sb 53%, In 24%, S 23%"}, {"frequency_cm-1": 174, "symmetry": "Ag", "allowed_in": "Raman", "gruneisen_parameter": 0.01, "slope_cm-1_per_GPa": 0.1, "kinetic_energy_and_motion": "Sb 67%, In 25%"}, {"frequency_cm-1": 188, "symmetry": "Ag", "allowed_in": "Raman", "gruneisen_parameter": 0.37, "slope_cm-1_per_GPa": 3.9, "kinetic_energy_and_motion": "Sb 69%, S 18%"}, {"frequency_cm-1": 217, "symmetry": "Bu", "allowed_in": "infrared", "gruneisen_parameter": -0.04, "slope_cm-1_per_GPa": -0.5, "kinetic_energy_and_motion": "S 70%, In 28%; stretches In–S"}, {"frequency_cm-1": 234, "symmetry": "Au", "allowed_in": "infrared", "gruneisen_parameter": 0.37, "slope_cm-1_per_GPa": 4.8, "kinetic_energy_and_motion": "S 81%, In 19%; stretches In–S"}, {"frequency_cm-1": 240, "symmetry": "Ag", "allowed_in": "Raman", "gruneisen_parameter": 0.25, "slope_cm-1_per_GPa": 3.3, "kinetic_energy_and_motion": "S 73%, In 19%; stretches In–S"}, {"frequency_cm-1": 257, "symmetry": "Bg", "allowed_in": "Raman", "gruneisen_parameter": 0.25, "slope_cm-1_per_GPa": 3.5, "kinetic_energy_and_motion": "S 89%; stretches In–S"}, {"frequency_cm-1": 266, "symmetry": "Bu", "allowed_in": "infrared", "gruneisen_parameter": 0.17, "slope_cm-1_per_GPa": 2.6, "kinetic_energy_and_motion": "S 74%, In 26%; stretches In–S"}, {"frequency_cm-1": 280, "symmetry": "Ag", "allowed_in": "Raman", "gruneisen_parameter": 0.17, "slope_cm-1_per_GPa": 2.7, "kinetic_energy_and_motion": "S 83%, In 16%; stretches In–S"}], "bulk_modulus_GPa": 18, "percent_change_of_axes_for_1_percent_of_volume": {"a": 0.39, "b": 0.11, "c": 0.41}}, "structure": {"cell": {"a": 12.235, "b": 3.984, "c": 7.87, "beta": 112.81}, "sites": [["In", "4i", 0.176, 0, 0.1063], ["Sb", "4i", 0.1584, 0, 0.448], ["S", "4i", 0.3891, 0, 0.1122]], "relaxed_in": "r²SCAN+rVV10", "starting_structure": "a calculated one from the Alexandria database"}, "ground_state": {"method": "r²SCAN+rVV10", "program": "dft", "energy_above_hull_meV_per_atom": 57, "magnetic_order": "none"}, "notes_on_the_results": {"notes": ["A separate calculation of its harmonic spectrum, by frozen waves, found no imaginary mode at its own wavevectors.", "The remaining notes are on the crystal's structure and ground state.", "The crystal lies 57 meV per atom above another structure of this formula, one from our own calculations in space group Pnma."]}, "run_times": {"this_property": ["r²SCAN+rVV10 relaxation in a fixed cell, 9 runs (6 atoms, 240 k-points): from 6 s (1 step) to 13 s (5 steps) on 16 vCPUs (AMD EPYC), summing to 88 s.", "r²SCAN+rVV10 finite-difference Γ-point phonons with their ground state, 3 runs (6 atoms, 108 k-points): 29 to 31 s each on 16 vCPUs (AMD EPYC), summing to 91 s.", "Together these used 48 vCPU-minutes."]}}